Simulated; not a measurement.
{"material": "amorphous La₆₂Hf₃₈ oxynitride with 10% N", "nominal_atomic_percent": {"Hf": 14.56, "La": 23.76, "N": 6.17, "O": 55.51}, "how_its_cells_were_made": "The learned potential PET-MAD-S 1.6 cooled 6 melts of about 101 atoms (starting temperature 4200 to 4500 K) at 93 to 98 K/ps, with its pressure corrected to DFT's, to 45% of their starting temperature, and then to 300 K in a few ps. VASP, in r²SCAN+rVV10 without spin, then relaxed each glass's atoms and volume at 0 K. Springs kept the hot anions from pairing. So fast a quench leaves more disorder than a real glass has, and the composition may really crystallise or unmix.", "cell": "Number 4 of 6. One cell's values scatter about the glass's.", "atoms_in_the_cell": {"Hf": 15, "La": 25, "N": 7, "O": 57}, "structure": {"method": "A learned potential's quench, last relaxed in r²SCAN+rVV10 by our DFT code.", "cubic_cell_side_angstrom": 11.654, "positions_angstrom": {"Hf": [[0.17, 7.3, 9.28], [8.93, 6.41, 11.65], [1.46, 3.09, 4.37], [7.43, 3.54, 11.45], [6.34, 4.47, 8.57], [7.17, 2.92, 3.57], [7.73, 9.2, 4.23], [8.98, 1.28, 9.2], [5.09, 5.95, 11.49], [5.61, 5.88, 5.86], [6.68, 8.77, 0.57], [3.35, 11.21, 7.36], [8.58, 3.07, 6.4], [2.04, 11.46, 4.38], [4.6, 8.87, 5.14]], "La": [[2.94, 8.88, 1.22], [3.63, 2.85, 10.2], [8.97, 9.55, 9.78], [2.52, 6.45, 3.97], [3.97, 3.5, 2.08], [0.53, 2.0, 7.29], [0.68, 9.12, 6.44], [0.21, 2.94, 10.86], [9.78, 4.8, 8.85], [5.55, 11.63, 10.49], [8.21, 7.54, 7.06], [11.0, 8.54, 2.98], [1.01, 10.56, 9.96], [4.59, 2.45, 5.61], [1.05, 5.89, 0.64], [10.81, 5.57, 5.33], [9.91, 0.21, 4.68], [1.92, 0.75, 1.09], [2.58, 5.3, 7.63], [7.52, 6.16, 3.14], [10.23, 3.4, 2.43], [9.33, 0.11, 0.99], [4.75, 8.16, 8.64], [5.39, 11.34, 2.54], [6.86, 11.28, 6.79]], "N": [[2.84, 10.09, 5.63], [6.09, 10.39, 4.57], [6.62, 7.57, 5.18], [6.08, 4.62, 4.19], [0.2, 10.59, 4.46], [3.89, 6.95, 5.95], [2.37, 1.44, 5.71]], "O": [[4.81, 0.92, 7.48], [10.38, 3.76, 6.81], [9.46, 4.31, 11.36], [10.6, 6.62, 7.4], [9.74, 7.02, 9.93], [3.11, 10.95, 2.7], [4.96, 9.81, 7.08], [1.1, 10.33, 0.68], [5.44, 1.95, 3.19], [9.17, 10.24, 3.04], [10.2, 6.3, 1.5], [2.24, 3.63, 0.32], [1.98, 3.27, 8.59], [8.67, 1.49, 2.87], [3.86, 8.29, 3.37], [10.14, 11.57, 10.25], [2.28, 1.87, 3.02], [1.77, 7.5, 8.09], [11.26, 2.21, 4.5], [4.42, 5.3, 9.7], [8.64, 9.84, 5.95], [9.29, 1.13, 7.05], [1.61, 1.15, 10.43], [0.32, 5.33, 9.9], [9.25, 7.45, 4.23], [0.51, 7.44, 4.82], [1.29, 7.53, 2.17], [6.12, 6.46, 7.84], [5.96, 2.89, 9.89], [3.55, 10.48, 9.3], [11.12, 9.16, 8.72], [10.63, 2.48, 9.11], [5.26, 7.9, 10.94], [8.88, 3.97, 4.44], [3.27, 4.1, 4.23], [7.52, 11.58, 9.03], [3.58, 6.12, 1.08], [4.28, 1.28, 0.34], [7.15, 8.88, 8.58], [7.38, 5.23, 10.18], [8.22, 1.74, 11.14], [1.17, 7.84, 10.9], [11.14, 1.7, 1.14], [4.99, 10.05, 0.65], [7.13, 1.94, 5.44], [1.31, 11.31, 7.75], [6.97, 6.54, 0.76], [7.39, 10.66, 0.04], [8.01, 3.03, 8.43], [0.62, 4.55, 3.11], [4.87, 4.2, 7.12], [7.77, 4.92, 6.93], [6.81, 8.61, 2.48], [5.54, 4.1, 0.49], [1.22, 4.46, 5.95], [8.69, 8.46, 0.2], [7.82, 3.86, 1.83]]}}, "density": {"method": "The volume that VASP's r²SCAN+rVV10 gave after the learned potential's quench.", "known_error": "It was 4% from the measured density (root mean square) in 45 oxide glasses and dense films.", "g_per_cm3": 7.51}, "thermal_conductivity": {"method": "Calculated by the harmonic theory of Allen and Feldman, in r²SCAN+rVV10 without spin, by our plane-wave PAW DFT code. That relaxed the cell's atoms again at its volume, to 0.003 eV/Å, and found its force constants by perturbation theory, at 500 eV and Γ. They were interpolated to 4×4×4 wavevectors, with the long-ranged forces of the Born charges. A mode's diffusivity sums its couplings to the others by the heat flux, and we gave that sum's delta function a Gaussian's standard deviation of 0.85 meV, which is four spacings of the lower half of the modes. The modes have Bose–Einstein statistics, and the structure is frozen at every temperature. Anharmonicity, the long free paths of sound waves, any electrons' heat and a film's interfaces are left out.", "known_error": "It usually reads low, and it failed its check on films. For about 55 bulk oxide glasses at room temperature, it gave a median 0.8 of the measured value, and 0.65 to 1.1 for eight in ten. About a quarter of those were measured as diffusivities, which we multiplied by our own heat capacities. For 19 oxide and nitride films the median was 0.8 too, but that range was 0.5 to 1.6, and it predicted the changes between one laboratory's films no better than assuming none. In–Zn and In–Ga–Zn oxides read 0.45 to 0.75, and no oxide of Hf or Zr could be checked. Other temperatures are nearly unchecked, and the cold values can be much lower still, as Si₃N₄'s was at 100 K.", "cautions": ["Some of these results are doubtful; see the notes after them."], "at_300_k_w_per_m_k": 0.764, "along_x_y_and_z_at_300_k_w_per_m_k": [0.691, 0.776, 0.825], "by_temperature_w_per_m_k": {"100 K": 0.429, "150 K": 0.565, "200 K": 0.659, "250 K": 0.722, "300 K": 0.764, "400 K": 0.814, "500 K": 0.841, "600 K": 0.856}, "notes_on_the_results": {"cautions": ["In this cell, some interpolated modes away from Γ are imaginary, and are left out."]}}, "dielectric_response": {"method": "Perturbation theory in r²SCAN+rVV10 by our DFT code, on a shifted 2×2×2 mesh, with the ions' part from the harmonic modes at Γ. One soft mode can dominate that part in a cell.", "known_error": "These weren't themselves checked against measurements. In 356 oxide cells both constants were a median 2% above those of a method in VASP, whose static constant erred by about 25% against measured oxides. That one was 1.6 to 1.8 times too high for five of nine films with much La or Zr, and only 0.4 to 0.6 of the four highest measured constants, those of Nb₂O₅, SrTa₂O₆, LaLuO₃ and a bismuth borate.", "electronic_dielectric_constant": 4.67, "static_dielectric_constant": 31.6, "mean_born_charges_e": {"Hf": 4.6, "La": 4.16, "N": -3.18, "O": -2.65}}, "run_times": ["r²SCAN+rVV10 relaxation, perturbation theory with a field and Allen–Feldman sums in our DFT code (104 atoms): 1,099 s on 16 vCPUs (AMD EPYC)."]}